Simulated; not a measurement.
{"formula": "Zr2FeNi3", "space_group": "R-3m", "property": "electric field gradients and quadrupole couplings", "method": {"name": "r²SCAN", "program": "our DFT code", "known_error": "In our tests on 74 crystals, none a known magnet or with a U, 83 quadrupole couplings lay typically 10% from the measured ones, but small ones can be far off, and in four salts with nearly degenerate d orbitals Fe's Mössbauer splittings were mostly 1.6 to 3 times too large."}, "notes": ["The gradients are for atoms at rest. Vzz is the tensor's principal value of largest size. A coupling is the size of eQVzz/h, for the isotope's tabulated quadrupole moment Q (Stone, IAEA, INDC(NDS)-0833, 2021).", "The gradient at Ni is less sure than the known error says. In our repeats of gradients over 0.3 × 10²¹ V/m² that passed our other checks, our DFT code's and VASP's sizes differed by over a quarter at 17 of 48 sites of Ni and 12 of 44 of Ir, against 4% of all others.", "The gradients are those of the magnetic state, whose order, uneven filling of the orbitals or slight distortion can give a site a gradient or an asymmetry that the structure's symmetry forbids. Where it makes a site's atoms differ, the largest is given. An NQR line leaves out the hyperfine field of that order, which would split it.", "The remaining notes are on the crystal's structure and ground state.", "r²SCAN puts the magnetic metals Cr, Fe and Co too low in energy beside many of their compounds, so one that has been made can seem unstable, most of all where that element is among its competing phases.", "r²SCAN can give a metal moments that are too large, or that the real one lacks, and can choose the wrong order."], "caution": "Some of these results are doubtful; see the notes after them.", "structure": {"cell": {"a": 4.983, "c": 11.877}, "sites": [["Zr", "6c", 0, 0, 0.3731], ["Fe", "3a", 0, 0, 0], ["Ni", "9d", 0.5, 0, 0.5]], "relaxed_in": "r²SCAN", "starting_structure": "a guess, made by putting other elements into another crystal's structure, and relaxing or resizing it with learned potentials"}, "values": {"sites": {"Zr": {"Vzz_1e21_V_per_m2": -0.63, "asymmetry": 0.0, "isotope": "91Zr", "quadrupole_coupling_size_MHz": 2.69, "highest_NQR_line_MHz": 0.806}, "Fe": {"Vzz_1e21_V_per_m2": -0.81, "asymmetry": 0.0}, "Ni": {"Vzz_1e21_V_per_m2": -1.01, "asymmetry": 0.01, "Vzz_axis": "at right angles to c", "isotope": "61Ni", "quadrupole_coupling_size_MHz": 3.98, "highest_NQR_line_MHz": 1.99}}}, "ground_state": {"method": "r²SCAN", "program": "our DFT code", "energy_above_hull_meV_per_atom": 83, "magnetic_order": "ferromagnetic"}, "notes_on_the_results": {"notes": ["Among the atoms of Ni, Vzz lies along 3 different directions.", "By Löwdin's projections, Ni's d orbitals hold 8.78 electrons, and dxy + dx²−y² − (dxz + dyz)/2 − dz² is +0.03, with z along the axis of Vzz. These counts move charge from anions to cations, so they compare only between sites with like neighbours, and to about 0.03 electron. A positive imbalance makes Vzz more positive, but uneven p orbitals, which aren't counted, often outweigh it.", "At Zr and Fe, a coarser mesh of k-points may change the gradient by up to a quarter, or by 0.04 × 10²¹ V/m² where it is small."]}, "run_times": {"this_property": ["Our DFT code, r²SCAN single point with electric field gradients, 2 runs (6 atoms, spin-polarised): 37 s (13×13×13 k-mesh) and 85 s (17×17×17 k-mesh) on 16 vCPUs (AMD EPYC).", "Our DFT code, r²SCAN single point (6 atoms, 12×12×12 k-mesh, spin-polarised): 44 s on 16 vCPUs (Intel Xeon).", "Together these used 44 vCPU-minutes."]}}